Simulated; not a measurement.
{"step": "CCCCC* → CCC* + C2*", "face": "tetragonal MoSi₂(112)", "about": "Part of a survey of atoms and small clusters of C, B, Si and P, some with N or O, which a precursor or co-reactant might leave in the thermal atomic layer deposition of MoSi2 on itself. The slab was cut from the crystal at rev-vdW-DF2's lattice (a = 3.215, c = 7.867 Å), and is 8.3 Å thick, with its lowest 57% of atoms held and Si outermost. In rev-vdW-DF2 it had the lowest surface energy of 19 endings of 9 low-index faces that aren't polar, each in its smallest cell, at chemical potentials midway between those of the film's equilibria with its two neighbouring solids. In rev-vdW-DF2's tests of this slab with Cl, CO and an adatom, a finer k-mesh than the energies' moved an energy of adsorption by up to 0.02 eV (1.8%), a wider cell (where the site was the same) by 0.03 eV (2.3%), and more held layers by 0.09 eV (7.4%), where the percentages are of those energies' mean size. Its outer atoms shift off their symmetric places, in patterns that lie within 0.02 eV a cell of one another. The film is taken to be this form of the crystal, though it may grow in another, or be amorphous.", "method": "Plane-wave PAW DFT in our DFT code. rev-vdW-DF2 made the structures and vibrations, from starts that learned potentials proposed, and r²SCAN+rVV10, optB88-vdW and RPBE are single points on those structures. optB88-vdW is close kin to rev-vdW-DF2, so their agreement shows little, and RPBE has no dispersion, so it binds large fragments too weakly. A star marks what is adsorbed. Each fragment is alone in its cell on a clean face, where a film that grows is crowded and rough. Energies are electronic, with no zero-point energy unless they say so. The slab is Mo24Si60, with its lowest 48 atoms held, in a cell of 1.24 nm² by 22.5 Å, with a dipole correction. Its k-mesh is 2×2 shifted for structures and 3×3 for energies, which are extrapolated from a Gaussian smearing of 0.2 eV. Each energy had a search for lower electronic states. rev-vdW-DF2's also tested for a magnet, and the other methods have spin only where it found one. Wavenumbers are with the slab held still, so by the reduced mass the stretch of a bond to one of its atoms is too low, by up to about half where that atom is much the lighter. Reactants and products are each at their lowest found, and apart, from runs that aren't among those timed here. Atoms count as bonded within 1.22 times the sum of their covalent radii plus 0.1 Å, and hollows of different stacking aren't told apart.", "search": "The learned potential PET-MAD began 18 scans and 40 guesses with the bonds half made, and refined the lowest, which it also tried at 24 other places. Another learned potential climbed from 32 copies of the lowest tops. DFT tried 3 of the lowest paths, and a lower one may exist. Moves between sites and conformers are taken to be faster than the step. One calculator jumped between all these structures, which is the likely cause of any warning on its trajectory's energy.", "known_errors": ["Against 15 barriers of small molecules on Ru, Rh, Ir and NiAl, derived from measurements (three are those of functionals that match molecular beams, one of them RPBE), the mean absolute error was 0.41 eV (46% of the mean size) in rev-vdW-DF2, 0.50 (55%) in r²SCAN+rVV10, 0.35 (39%) in optB88-vdW and 0.16 (18%) in RPBE. On average rev-vdW-DF2 put the 7 from the gas 0.56 eV (77%) too low, the 5 splittings on the surface 0.29 eV (31%) too low and the 3 recombinations 0.28 eV (22%) too high. In rev-vdW-DF2, 29 differences between them of over 0.2 eV (0.87 on average) were 58% off, and 86% had the right sign. So rev-vdW-DF2 missed our pass mark (0.2 eV and 25%, with differences under 50% off and 85% right in sign). RPBE met it. Trends between faces are barely tested. No measured case had a halogen, a precursor or a large ligand, or was on Mo or a silicide.", "No measured case had B, Si, P, a bare cluster or a C–C scission, and the error in an energy of formation grows with each atom.", "A random 162 steps were searched again on PET-MAD alone, about three times as hard and from another seed. In rev-vdW-DF2 its top was over 0.1 eV lower (about 14% of a typical barrier) in 24, and that much higher in 11. Only 10 of the lower ones were converged saddles that lead to the products, and those were at most 0.5 eV lower.", "As a test of the program alone, VASP made r²SCAN+rVV10 single points on the same structures for 1099 steps of smaller fragments without spin. Its barriers differed from our DFT code's by a mean 0.004 eV (0.6% of their mean size), and by at most 0.03."], "outcome": "The top is a saddle that was converged on DFT's forces, with a negative curvature along its mode. DFT relaxations from its two sides gave the structures before and after it. Those could stop at 0.05 eV/Å, so either may be a shelf and no true minimum.", "top_above_the_reactants_eV": {"rev-vdW-DF2": 2.04, "r²SCAN+rVV10": 2.19, "optB88-vdW": 1.98, "RPBE": 1.94, "range": "0.25 eV, 12% of their mean size (0.21 eV without RPBE)"}, "reaction_energy_eV": {"rev-vdW-DF2": 0.82, "r²SCAN+rVV10": 0.67, "optB88-vdW": 0.72, "RPBE": 0.56, "range": "0.26 eV, 38% of their mean size (0.15 eV without RPBE)", "signs": "agree"}, "rates": {"about": "By transition-state theory, at kT/h over the highest in free energy of the top and the two sides, with no tunnelling, diffusion or count of equivalent paths. Where two fragments meet, a constant is per site, and is to be multiplied by both coverages. The adsorbate's atoms vibrate harmonically on a rigid slab, with imaginary modes and those under 50 cm⁻¹ raised to that, which understates the entropy of what is loosely bound.", "°C": [200, 300, 400], "forward": {"rev-vdW-DF2_zero_point_change_to_the_top_eV": -0.1, "rev-vdW-DF2_prefactor_over_the_top_at_300_°C_per_s": "1.9e+13", "log10_rate_constant_per_s": {"rev-vdW-DF2": [-7.5, -3.8, -1.2], "r²SCAN+rVV10": [-9.1, -5.1, -2.3], "optB88-vdW": [-6.9, -3.3, -0.8], "RPBE": [-6.5, -2.9, -0.5], "range": [2.6, 2.2, 1.8], "range_without_RPBE": [2.2, 1.8, 1.5]}}, "backward": {"rev-vdW-DF2_zero_point_change_to_the_top_eV": -0.03, "rev-vdW-DF2_prefactor_over_the_top_at_300_°C_per_s": "3.5e+12", "log10_rate_constant_per_s": {"rev-vdW-DF2": [-0.1, 2.1, 3.7], "r²SCAN+rVV10": [-3.3, -0.5, 1.4], "optB88-vdW": [-0.6, 1.7, 3.3], "RPBE": [-1.8, 0.7, 2.5], "range": [3.2, 2.6, 2.3], "range_without_RPBE": [3.2, 2.6, 2.3]}}}, "in_rev-vdW-DF2": {"apart": {"CCCCC*": "C to 3 Si; C to 1 Mo and 1 Si (×3); C to 1 Mo and 2 Si", "C2*": "C to 1 Mo and 2 Si; C to 1 Mo and 1 Si", "CCC*": "C to 1 Mo and 2 Si; C to 1 Mo; C to 1 Mo and 1 Si"}, "along_the_path": {"before": {"eV_against_the_top_on_the_structures_mesh": -1.81, "parting_C2–C3_Å": 1.47, "bonded": "C to 1 Mo and 2 Si (×2); C to 1 Mo and 1 Si; C to 1 Si; C to 2 Si"}, "top": {"eV_against_the_top_on_the_structures_mesh": 0.0, "parting_C2–C3_Å": 2.32, "bonded": "C to 1 Mo and 2 Si (×2); C to 1 Mo and 1 Si; C to 1 Si; C to 2 Si"}, "after": {"eV_against_the_top_on_the_structures_mesh": -0.36, "parting_C2–C3_Å": 3.02, "bonded": "C to 1 Mo and 2 Si; C to 1 Mo and 1 Si; C to 2 Mo and 2 Si; C to 1 Si; C to 2 Si"}}, "at_the_top": {"bonds_to_the_slab_Å": {"C1–Si(s)": [1.92, 1.94], "C1–Mo(s)": [2.29], "C2–Si(s)": [1.87], "C2–Mo(s)": [2.19], "C3–Si(s)": [1.85, 2.17], "C3–Mo(s)": [2.27], "C4–Si(s)": [1.96], "C5–Si(s)": [1.86, 1.9]}, "own_bonds_Å": {"C1–C2": 1.37, "C3–C4": 1.41, "C4–C5": 1.37}, "bader_charge_e": -5.24, "bader_charges_e": {"C1": -1.3, "C2": -0.86, "C3": -1.18, "C4": -0.56, "C5": -1.33}, "work_function_eV": {"clean": 4.58, "with_it": 4.75}, "d_band_centre_of_the_bonded_atoms_when_clean_eV": -0.28, "largest_move_of_a_slab_atom_Å": 0.72, "wavenumbers_cm-1": "318i 274 353 403 422 454 490 519 534 560 563 719 1103 1322 1417", "structure_Å": "C1 0.00 0.00 0.66; C2 -0.60 -1.21 0.86; C3 0.91 -2.83 0.18; C4 0.06 -3.77 0.79; C5 0.17 -5.12 1.02; Mo(s) 0.06 -1.28 -1.23; Si(s) -0.92 1.32 -0.38; Si(s) 1.86 0.24 0.16; Si(s) -1.53 -2.73 0.31; Si(s) 0.85 -3.65 -1.83; Si(s) 2.52 -2.06 -0.27; Si(s) -1.18 -5.77 -0.08; Si(s) 1.60 -5.97 0.11"}}, "doubts": ["Some of these results are doubtful; see the notes after them."], "notes_on_the_results": {"doubts": ["CCCCC* moves an atom of the slab by 1.08 Å, so it doesn't simply lie on the face as that was cut.", "CCC* moves distant atoms of the slab by up to 0.52 Å, so its energy may include a change of the face itself."]}, "run_times": ["a search for a fragment's poses with the learned potential PET-MAD (89 atoms): 496 s on 16 vCPUs (AMD EPYC).", "a search for a step's saddles with the learned potential PET-MAD (89 atoms): 429 s on 16 vCPUs (AMD EPYC).", "rev-vdW-DF2 search for a saddle and its ends in our DFT code, with the learned potential PET-MAD choosing the steps, 2 runs (89 atoms): 303 to 604 s each on 16 vCPUs (AMD EPYC, Intel Xeon).", "rev-vdW-DF2 relaxation of a slab in our DFT code (84 atoms): 23 s on 16 vCPUs (AMD EPYC).", "rev-vdW-DF2 single point on a slab in our DFT code, with a search for lower electronic states, 3 runs (84 to 89 atoms): 14 to 392 s each on 16 vCPUs (AMD EPYC, Intel Xeon).", "r²SCAN+rVV10 single point on a slab in our DFT code, with a search for lower electronic states, 2 runs (84 to 89 atoms): 67 to 222 s each on 16 vCPUs (AMD EPYC, Intel Xeon).", "optB88-vdW single point on a slab in our DFT code, with a search for lower electronic states, 2 runs (84 to 89 atoms): 34 to 36 s each on 16 vCPUs (AMD EPYC).", "RPBE single point on a slab in our DFT code, with a search for lower electronic states, 2 runs (84 to 89 atoms): 15 to 51 s each on 16 vCPUs (AMD EPYC, Intel Xeon).", "searches for saddles and their ends with a learned potential, and not DFT (89 atoms): 35 s on one shared H100.", "rev-vdW-DF2 force constants of an adsorbate by finite differences in our DFT code (89 atoms): 357 s on 16 vCPUs (AMD EPYC)."]}